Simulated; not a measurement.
{"step": "Pt(CH3)3(Cp)* → Pt(cyclo[CCHCHCHCH])(CH3)3* + H*", "abbreviations": {"Cp": "cyclopentadienyl, C5H5"}, "face": "Pt(111)", "about": "Part of a network of reactions for the thermal atomic layer deposition of Pt on itself. The slab was cut from the crystal at rev-vdW-DF2's lattice (a = 3.954 Å), and is 6.8 Å thick, with its lowest 50% of atoms held. In rev-vdW-DF2's tests of this slab with Cl, CO and an adatom, a finer k-mesh than the energies' moved an energy of adsorption by up to 0.02 eV (1.5%), a wider cell (where the site was the same) by 0.03 eV (1.7%), and more held layers by 0.04 eV (2.7%), where the percentages are of those energies' mean size.", "method": "Plane-wave PAW DFT in our DFT code. rev-vdW-DF2 made the structures and vibrations, from starts that learned potentials proposed, and r²SCAN+rVV10, optB88-vdW and RPBE are single points on those structures. optB88-vdW is close kin to rev-vdW-DF2, so their agreement shows little, and RPBE has no dispersion, so it binds large fragments too weakly. A star marks what is adsorbed. Each fragment is alone in its cell on a clean face, where a film that grows is crowded and rough. Energies are electronic, with no zero-point energy unless they say so. The slab is Pt76, with its lowest 38 atoms held, in a cell of 1.29 nm² by 27.5 Å, with a dipole correction. Its k-mesh is 2×2 shifted for structures and 3×3 shifted for energies, which are extrapolated from a Gaussian smearing of 0.2 eV. Each energy had a search for lower electronic states. rev-vdW-DF2's also tested for a magnet, and the other methods have spin only where it found one. Wavenumbers are with the slab held still, so by the reduced mass the stretch of a bond to one of its atoms is too low, by up to about half where that atom is much the lighter. Reactants and products are each at their lowest found, and apart, from runs that aren't among those timed here. For a metal complex that any cycle doses, a whole silane, H2, O2, O3 and N2O, that is only among the forms in which it lands from the gas. Free molecules and solids were relaxed in rev-vdW-DF2 too, in cells and meshes of their own, and each method has one cutoff for them and the slab. Atoms count as bonded within 1.22 times the sum of their covalent radii plus 0.1 Å, and hollows of different stacking aren't told apart.", "search": "The learned potential PET-MAD began 18 scans and 40 guesses with the bonds half made, and refined the lowest, which it also tried at 24 other places. Another learned potential climbed from 32 copies of the lowest tops. DFT tried 3 of the lowest paths, and a lower one may exist. Moves between sites and conformers are taken to be faster than the step. One calculator jumped between all these structures, which is the likely cause of any warning on its trajectory's energy.", "known_errors": ["Against 15 barriers of small molecules on Ru, Rh, Ir and NiAl, derived from measurements (three are those of functionals that match molecular beams, one of them RPBE), the mean absolute error was 0.41 eV (46% of the mean size) in rev-vdW-DF2, 0.50 (55%) in r²SCAN+rVV10, 0.35 (39%) in optB88-vdW and 0.16 (18%) in RPBE. On average rev-vdW-DF2 put the 7 from the gas 0.56 eV (77%) too low, the 5 splittings on the surface 0.29 eV (31%) too low and the 3 recombinations 0.28 eV (22%) too high. In rev-vdW-DF2, 29 differences between them of over 0.2 eV (0.87 on average) were 58% off, and 86% had the right sign. So rev-vdW-DF2 missed our pass mark (0.2 eV and 25%, with differences under 50% off and 85% right in sign). RPBE met it. Trends between faces are barely tested. No measured case had a halogen, a precursor or a large ligand, or was on Mo or a silicide.", "In all 26 whole reactions that were checked against tabulated enthalpies (of metal halides, carbonyls and RuO₄), all four methods put the way from the gaseous precursor to the film too far uphill, by a mean 1.6 to 1.9 eV a molecule (47% to 57% of the mean size). Their spread doesn't show this error, and how it's shared among the steps is unknown.", "A random 162 steps were searched again on PET-MAD alone, about three times as hard and from another seed. In rev-vdW-DF2 its top was over 0.1 eV lower (about 14% of a typical barrier) in 24, and that much higher in 11. Only 10 of the lower ones were converged saddles that lead to the products, and those were at most 0.5 eV lower.", "As a test of the program alone, VASP made r²SCAN+rVV10 single points on the same structures for 1099 steps of smaller fragments without spin. Its barriers differed from our DFT code's by a mean 0.004 eV (0.6% of their mean size), and by at most 0.03."], "outcome": "The top is a saddle that was converged on DFT's forces, with a negative curvature along its mode. DFT relaxations from its two sides gave the structures before and after it. Those could stop at 0.05 eV/Å, so either may be a shelf and no true minimum.", "top_above_the_reactants_eV": {"rev-vdW-DF2": 0.56, "r²SCAN+rVV10": 0.63, "optB88-vdW": 0.52, "RPBE": 0.57, "range": "0.11 eV, 19% of their mean size (0.11 eV without RPBE)"}, "top_above_the_free_molecule_eV": {"rev-vdW-DF2": -0.71, "r²SCAN+rVV10": -1.03, "optB88-vdW": -0.76, "RPBE": 0.82, "range": "1.85 eV, 223% of their mean size (0.32 eV without RPBE)", "signs": "differ, but only by RPBE's"}, "reaction_energy_eV": {"rev-vdW-DF2": -1.62, "r²SCAN+rVV10": -1.93, "optB88-vdW": -1.46, "RPBE": -0.66, "range": "1.27 eV, 90% of their mean size (0.47 eV without RPBE)", "signs": "agree"}, "rates": {"about": "By transition-state theory, at kT/h over the highest in free energy of the top and the two sides, with no tunnelling, diffusion or count of equivalent paths. Where two fragments meet, a constant is per site, and is to be multiplied by both coverages. The adsorbate's atoms vibrate harmonically on a rigid slab, with imaginary modes and those under 50 cm⁻¹ raised to that, which understates the entropy of what is loosely bound.", "°C": [200, 300, 400], "forward": {"rev-vdW-DF2_zero_point_change_to_the_top_eV": -0.14, "rev-vdW-DF2_prefactor_over_the_top_at_300_°C_per_s": "3.8e+12", "log10_rate_constant_per_s": {"rev-vdW-DF2": [8.0, 8.9, 9.5], "r²SCAN+rVV10": [7.3, 8.3, 9.0], "optB88-vdW": [8.5, 9.3, 9.8], "RPBE": [8.0, 8.8, 9.4], "range": [1.2, 1.0, 0.8], "range_without_RPBE": [1.2, 1.0, 0.8]}}, "backward": {"rev-vdW-DF2_zero_point_change_to_the_top_eV": 0.0, "rev-vdW-DF2_prefactor_over_the_top_at_300_°C_per_s": "5.4e+13", "log10_rate_constant_per_s": {"rev-vdW-DF2": [-9.6, -5.4, -2.6], "r²SCAN+rVV10": [-13.6, -8.8, -5.4], "optB88-vdW": [-7.4, -3.7, -1.0], "RPBE": [0.5, 2.9, 4.6], "range": [14.1, 11.7, 10.0], "range_without_RPBE": [6.2, 5.1, 4.4]}}, "from_the_gas": {"about": "Of an ideal gas that is trapped at every collision, and then either leaves or takes this step, on 15 sites a nm².", "collisions_per_site_and_s_at_10_Pa": [4600.0, 4200.0, 3900.0], "log10_chance_per_collision": {"rev-vdW-DF2": [0.0, 0.0, -0.1], "r²SCAN+rVV10": [0.0, 0.0, 0.0], "optB88-vdW": [0.0, 0.0, 0.0], "RPBE": [-13.2, -11.8, -10.8], "range": [13.2, 11.8, 10.8], "range_without_RPBE": [0.0, 0.0, 0.1]}}}, "in_rev-vdW-DF2": {"apart": {"Pt(CH3)3(Cp)*": "C to 1 Pt (×3)", "Pt(cyclo[CCHCHCHCH])(CH3)3*": "Pt to 3 Pt; C to 1 Pt (×5)", "H*": "H to 3 Pt"}, "along_the_path": {"before": {"eV_against_the_top_on_the_structures_mesh": -0.4, "parting_C22–H23_Å": 1.1, "bonded": "C to 1 Pt"}, "top": {"eV_against_the_top_on_the_structures_mesh": 0.0, "parting_C22–H23_Å": 1.51, "bonded": "C to 1 Pt; H to 1 Pt"}, "after": {"eV_against_the_top_on_the_structures_mesh": -0.45, "parting_C22–H23_Å": 2.66, "bonded": "C to 1 Pt; H to 1 Pt"}}, "at_the_top": {"bonds_to_the_slab_Å": {"C22–Pt(s)": [2.04], "H23–Pt(s)": [1.81]}, "own_bonds_Å": {"Pt1–C2": 2.07, "Pt1–C6": 2.07, "Pt1–C10": 2.07, "Pt1–C14": 2.36, "Pt1–C16": 2.36, "C14–C16": 1.41, "Pt1–C18": 2.36, "C16–C18": 1.45, "Pt1–C20": 2.35, "C18–C20": 1.41, "Pt1–C22": 2.41, "C14–C22": 1.47, "C20–C22": 1.47}, "bader_charge_e": 0.29, "bader_charges_e": {"Pt1": 0.5, "C2": -0.1, "C6": -0.06, "C10": -0.1, "C14": -0.07, "C16": -0.07, "C18": -0.07, "C20": -0.07, "C22": -0.16}, "work_function_eV": {"clean": 5.95, "with_it": 4.6}, "d_band_centre_of_the_bonded_atoms_when_clean_eV": -2.18, "largest_move_of_a_slab_atom_Å": 0.16, "wavenumbers_cm-1": "786i 29 37 56 62 75 94 112 135 143 151 196 216 224 233 242 254 264 363 539 540 546 551 569 740 773 802 803 808 818 823 835 844 857 859 864 884 891 980 1035 1038 1101 1146 1206 1210 1249 1255 1342 1368 1385 1390 1398 1411 1416 1419 1427 2887 2891 2954 2993 2994 3035 3037 3044 3060 3112 3115 3137 3149", "structure_Å": "Pt1 0.00 0.00 3.85; C2 -1.89 -0.79 3.58; H3 -2.01 -1.65 4.26; H4 -2.68 -0.05 3.77; H5 -1.95 -1.13 2.53; C6 -0.64 0.28 5.80; H7 0.07 0.94 6.30; H8 -0.67 -0.70 6.30; H9 -1.64 0.73 5.82; C10 -0.76 1.90 3.57; H11 -1.85 1.93 3.71; H12 -0.52 2.20 2.54; H13 -0.27 2.59 4.28; C14 2.18 0.34 3.03; H15 2.51 1.33 2.71; C16 2.30 -0.20 4.32; H17 2.75 0.30 5.18; C18 1.74 -1.53 4.32; H19 1.68 -2.20 5.17; C20 1.27 -1.80 3.02; H21 0.78 -2.71 2.68; C22 1.57 -0.66 2.15; H23 0.28 -0.10 1.62; Pt(s) 1.98 -0.83 0.16; Pt(s) -0.58 0.28 0.07"}}, "notes": ["Pt(CH3)3(Cp)* is taken as it lands from the gas, with no full bond from its Pt to the slab. A form with one may be much lower, and may be the one in which it lands on another face.", "In RPBE the reactant lies above the free molecule at this structure, so that method's rates here mean little."], "doubts": ["Some of these results are doubtful; see the notes after them."], "notes_on_the_results": {"doubts": ["Pt(cyclo[CCHCHCHCH])(CH3)3* has a ring that lies on the slab, and holds its Pt by only one carbon, so it's well on the way to splitting.", "Pt(cyclo[CCHCHCHCH])(CH3)3* has a pose 0.35 eV lower in rev-vdW-DF2 that counts as broken, though its Pt–C distance is only 2.69 Å, so its energy depends on where a bond is taken to end."]}, "run_times": ["a search for a fragment's poses with the learned potential PET-MAD (99 atoms): 1,428 s on 16 vCPUs (Intel Xeon).", "a search for a step's saddles with the learned potential PET-MAD (99 atoms): 664 s on 16 vCPUs (AMD EPYC).", "rev-vdW-DF2 search for a saddle and its ends in our DFT code, with the learned potential PET-MAD choosing the steps (99 atoms): 8,278 s on 16 vCPUs (Intel Xeon).", "rev-vdW-DF2 relaxation of a slab in our DFT code (76 atoms): 85 s on 16 vCPUs (Intel Xeon).", "rev-vdW-DF2 single point on a slab in our DFT code, with a search for lower electronic states, 3 runs (76 to 99 atoms): 122 to 1,345 s each on 16 vCPUs (AMD EPYC, Intel Xeon).", "r²SCAN+rVV10 single point on a slab in our DFT code, with a search for lower electronic states, 2 runs (76 to 99 atoms): 477 to 678 s each on 16 vCPUs (AMD EPYC, Intel Xeon).", "optB88-vdW single point on a slab in our DFT code, with a search for lower electronic states, 2 runs (76 to 99 atoms): 224 to 238 s each on 16 vCPUs (Intel Xeon).", "RPBE single point on a slab in our DFT code, with a search for lower electronic states, 2 runs (76 to 99 atoms): 89 to 178 s each on 16 vCPUs (AMD EPYC, Intel Xeon).", "searches for saddles and their ends with a learned potential, and not DFT (99 atoms): 22 s on one shared H100.", "rev-vdW-DF2 force constants of an adsorbate by finite differences in our DFT code, 4 runs (99 atoms): 1,004 to 3,683 s each on 16 vCPUs (AMD EPYC, Intel Xeon)."]}